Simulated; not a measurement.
{"formula": "V2WMn3", "space_group": "P4/mmm", "property": "magnetic moments under pressure", "method": {"name": "r²SCAN, from cells of slightly less and more volume with the shape and atoms relaxed, at 0 K", "program": "dft", "known_error": "In our tests of r²SCAN on three strongly magnetic metals, the net moment's fall with pressure was within 12% of the measured one in two of them, but three times too small in YFe₂, and in 29 crystals whose d ln m/d ln V was 1 or more, another meta-GGA found no magnetic order in half, and typically differed by a factor of two in the rest."}, "notes": ["r²SCAN can give V, Cr or Mn moments that are too large, or that the real metal lacks, and may then make it far too soft. In one test, on ten metals in which a third or more of the atoms were of those elements and had at least 1 μB, three bulk moduli were 24 to 43% below the measured ones, and the rest within 18%.", "The values leave out spin–orbit coupling.", "The remaining notes are on the crystal's structure and ground state.", "r²SCAN can give a metal moments that are too large, or that the real one lacks, and can choose the wrong order.", "r²SCAN's large moments on V made several metals' volumes over 5% too large in our tests."], "values": {"log_moment_slope_with_log_volume": 2.58, "hydrostatic_bulk_modulus_GPa": 111}, "structure": {"cell": {"a": 2.959, "c": 9.135}, "sites": [["V", "2g", 0, 0, 0.3351], ["W", "1a", 0, 0, 0], ["Mn", "1d", 0.5, 0.5, 0.5], ["Mn", "2h", 0.5, 0.5, 0.1755]], "relaxed_in": "r²SCAN", "starting_structure": "a calculated one from the Alexandria database"}, "ground_state": {"method": "r²SCAN", "program": "dft", "energy_above_hull_meV_per_atom": 105, "magnetic_order": "ferrimagnetic"}, "notes_on_the_results": {"notes": ["With 2% less and more volume (steps of 0.02 in ln V), and the shape and atoms relaxed, in the same magnetic order, the pressure changes by +2.33 and −2.12 GPa, which is a bulk modulus of 111 GPa. Each 1% of volume changes a by 0.40% and c by 0.20%.", "The integral of the spin density's size, which is 2.18 μB per atom, changes by −5.29% when squeezed and by +5.02% when stretched, so d ln m/d ln V is 2.58. The net moment changes by −0.018 and −0.010 μB per formula unit."]}, "run_times": {"this_property": ["r²SCAN relaxation in a fixed cell, 7 runs (6 atoms, 1,152 k-points, spin-polarised): from 9 s (3 steps) to 22 s (4 steps) on 16 vCPUs, summing to 94 s."]}}